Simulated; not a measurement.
{"material": "amorphous B₄₇N₂₉Si₂₄ at 2.443 g/cm³", "nominal_atomic_percent": {"B": 47.0, "N": 29.0, "Si": 24.0}, "how_its_cells_were_made": "Learned potentials (NEPs) cooled 6 melts of about 100 atoms (starting temperature 3300 to 3900 K) at 7.3 to 140 K/ps, at the stated density. Of several coolings of each, the amorphous one of lowest energy was annealed by the learned potential PET-MAD. The amorphous ones were 5 from NEP89. VASP, in r²SCAN+rVV10 without spin, then relaxed each glass's atoms at 0 K. Springs hindered gas molecules from forming while it was hot. The density is an input. So fast a quench leaves far more dangling bonds than a real film has, and the composition may really crystallise or unmix.", "remarks": ["Some of these results are doubtful; see the notes after them."], "cell": "Number 4 of 5. One cell's values scatter about the glass's.", "atoms_in_the_cell": {"B": 47, "N": 29, "Si": 24}, "structure": {"method": "A learned potential's quench, last relaxed in r²SCAN+rVV10 by our DFT code.", "cubic_cell_side_angstrom": 10.259, "positions_angstrom": {"B": [[9.24, 0.7, 3.89], [4.88, 4.03, 9.11], [5.11, 9.17, 7.8], [7.13, 4.72, 6.35], [9.03, 3.24, 7.5], [9.51, 8.14, 8.15], [6.86, 2.97, 5.82], [4.1, 6.47, 8.24], [3.8, 6.93, 4.6], [9.54, 6.72, 5.85], [7.51, 8.56, 6.04], [4.82, 8.95, 1.95], [2.46, 4.0, 4.9], [0.32, 4.48, 5.96], [5.61, 6.61, 2.95], [6.51, 7.96, 7.36], [10.24, 8.09, 9.86], [0.05, 5.59, 8.03], [8.04, 8.87, 7.7], [5.08, 0.25, 6.59], [9.72, 1.06, 5.38], [4.89, 4.6, 4.99], [6.54, 1.25, 6.07], [9.85, 1.58, 7.0], [2.98, 6.89, 9.49], [0.6, 9.19, 8.67], [7.64, 5.16, 2.26], [9.67, 5.12, 3.76], [2.6, 2.72, 8.96], [1.09, 2.59, 0.57], [1.45, 3.97, 2.62], [4.65, 7.59, 7.02], [5.97, 8.12, 5.03], [9.32, 8.61, 1.04], [3.81, 3.31, 6.94], [3.75, 9.82, 0.71], [5.44, 10.01, 3.34], [1.71, 8.01, 9.19], [7.52, 8.84, 0.84], [6.21, 10.01, 5.19], [6.57, 9.65, 1.98], [3.15, 3.93, 0.76], [5.5, 1.87, 7.26], [9.5, 3.67, 1.73], [5.47, 4.84, 1.15], [9.87, 8.07, 2.65], [3.65, 4.99, 2.98]], "N": [[8.42, 3.18, 8.95], [7.73, 5.93, 9.24], [9.97, 2.55, 0.97], [8.7, 7.83, 5.28], [5.05, 3.03, 7.8], [4.7, 7.51, 2.08], [2.48, 4.42, 3.52], [0.05, 4.16, 2.86], [2.64, 2.75, 7.54], [10.12, 4.38, 7.35], [2.51, 7.44, 4.25], [1.53, 1.99, 9.6], [6.5, 7.44, 3.85], [6.29, 5.57, 2.07], [8.28, 4.28, 1.31], [5.91, 4.09, 0.0], [3.97, 4.94, 1.51], [8.41, 5.63, 3.37], [10.1, 5.59, 5.12], [3.74, 3.95, 5.62], [8.0, 3.58, 6.44], [1.95, 3.44, 1.36], [5.0, 5.4, 8.38], [3.53, 3.56, 9.71], [4.51, 5.73, 3.93], [1.24, 3.49, 5.46], [9.98, 6.88, 7.26], [6.21, 4.25, 5.31], [4.66, 7.6, 5.57]], "Si": [[1.66, 7.56, 2.65], [8.19, 0.41, 6.81], [5.04, 1.0, 0.91], [7.23, 0.65, 0.47], [7.62, 4.32, 9.96], [3.12, 0.43, 5.79], [8.2, 7.31, 3.63], [7.21, 0.69, 3.54], [8.24, 7.5, 9.75], [3.55, 0.51, 3.56], [9.96, 9.11, 4.43], [0.39, 0.88, 8.76], [3.69, 8.84, 9.3], [5.26, 2.03, 2.99], [8.99, 1.89, 9.95], [1.46, 2.04, 6.42], [6.58, 5.99, 7.84], [10.1, 10.19, 2.14], [2.19, 9.85, 1.95], [1.91, 8.75, 5.27], [1.27, 7.9, 7.26], [3.38, 6.78, 1.2], [1.0, 6.17, 9.8], [6.67, 9.35, 9.09]]}}, "density": {"method": "It's an input.", "g_per_cm3": 2.44}, "pressure": {"method": "The static pressure at that density, in r²SCAN+rVV10 by our DFT code.", "known_error": "It was within 1.5 GPa of VASP's in 19 films. It depends on the quench, and isn't a prediction of a deposited film's stress.", "gpa": -1.9}, "thermal_conductivity": {"method": "Calculated by the harmonic theory of Allen and Feldman, in r²SCAN+rVV10 without spin, by our plane-wave PAW DFT code. That relaxed the cell's atoms again at its volume, to 0.003 eV/Å, and found its force constants by perturbation theory, at 500 eV and the k-point (¼, ¼, ¼). They were interpolated to 4×4×4 wavevectors. The long-ranged forces of the Born charges are left out in this cell, where the filled and empty levels at that k-point, which may be a defect's, lie within 0.5 eV, and the levels there are smeared by 0.05 eV. A mode's diffusivity sums its couplings to the others by the heat flux, and we gave that sum's delta function a Gaussian's standard deviation of 1.8 meV, which is four spacings of the lower half of the modes. The modes have Bose–Einstein statistics, and the structure is frozen at every temperature. Anharmonicity, the long free paths of sound waves, any electrons' heat and a film's interfaces are left out.", "known_error": "It failed its check, and can read far too low. For 17 films of silicon nitride, silicon and carbon at room temperature, it gave a median 0.7 of the measured value, and 0.4 to 1.0 for eight in ten. It told them apart no better than one constant does. Hydrogenated silicon came out at a third of the measured value, and a bulk diamond-like carbon at under a tenth. Three carbon films read 0.8 to 1.5 at room temperature, and 0.4 to 0.9 at 100 K.", "cautions": ["Some of these results are doubtful; see the notes after them."], "at_300_k_w_per_m_k": 1.02, "along_x_y_and_z_at_300_k_w_per_m_k": [1.17, 0.713, 1.19], "by_temperature_w_per_m_k": {"100 K": 0.392, "150 K": 0.611, "200 K": 0.786, "250 K": 0.921, "300 K": 1.02, "400 K": 1.16, "500 K": 1.25, "600 K": 1.31}, "notes_on_the_results": {"cautions": ["In this cell, halving or doubling the Gaussian changes the value at 100 K by 16%."]}}, "notes_on_the_results": {"remarks": ["1 of the 6 melts ended with crystallites or stacked layers, and is left out."]}, "run_times": ["r²SCAN+rVV10 relaxation, perturbation theory and Allen–Feldman sums in our DFT code (100 atoms): 389 s on 16 vCPUs (AMD EPYC)."]}